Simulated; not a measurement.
{"material": "AgMg(110) on Al-ended Nb₂AlC(0001) (211 MAX structure)", "family": "metal films on conducting carbides and nitrides", "design": {"metal": "AgMg(110)", "substrate": "Nb2AlC(0001):Al"}, "interface": "AgMg(110) on Al-ended Nb₂AlC(0001) (211 MAX structure)", "metal_structure": "caesium chloride", "model": "A clean film on a clean face, at 0 K. It is strained to a common cell with at least six of its atoms to a layer, and never to a smaller one or a multiple of that, even where the two lattices match, so it usually meets the face at many different sites. The work of adhesion is the work to part them, or twice the metal's surface energy if that is less. The contact angle follows from it by the Young–Dupré equation.", "method": "r²SCAN+rVV10 with PAW at 450 eV, in the DFT code. The learned potential PET-MAD searched for the face's reconstruction and the film's placing, and DFT relaxed the lowest that it found, with the ceramic's lower half held and the film's outer layers rigid. There is no dipole correction. Each material's crystal and surface energy, and an insulator's band edges, were calculated once beforehand, and aren't among this design's timed runs.", "check_against_measurements": {"summary": "The work of adhesion was compared with published wetting, mostly read at second hand (Samsonov 1980, Xiao 1996, Nicholas 1998, Frage 2002, and others). Nearly all is of liquid drops, whose works were divided by 0.78, the median ratio of the liquids' measured tensions to the calculated surface energies. Only six pairs on these crystals were scored, too few for a verdict. Changes between Ag, Cu, Co and Ni on TiN were 0.89 J/m² off, against 1.68 for predicting none. The one change of substrate was 2.7 J/m² off, against a single doubtful angle for Co on ZrN, so the least change is supported only for a change of metal. On TiN and TiC, Ag, Cu, Co and Sn came out 0.5 to 1.2 J/m² too high. Pairs that reacted in the laboratory or were disputed were left out, though some are allowed here, such as Co on TiC. The angle was not scored, and the height is unchecked. Those six are all on the rock salt structure. Two that were found later, Cu on Mo₂C and Ag on Ti₂SnC, were missed by 0.1 and 0.2 J/m². The second was calculated to wet fully, so its value is just twice silver's surface energy. The other structures are unchecked, as are films of Sb, Bi and compounds.", "properties": {"work of adhesion": {"bar": "missed, with an error in a change of 1.30 J/m² where at most 0.45 was allowed, on 4 independent changes where 8 were needed", "least_change_taken_as_resolved": "1.5 J/m²"}}}, "warnings": ["This face's ending names its highest atoms, or an ionic crystal's highest cation, which needn't make up its whole outer plane.", "The film is perfectly ordered, and none of its elements is let gather at a face. Its contact angle is only formal."], "work_of_adhesion_J_per_m2": 2.18, "work_to_part_J_per_m2": 2.33, "work_to_part_before_sides_relax_J_per_m2": 2.53, "work_to_part_by_PET_MAD_J_per_m2": 1.92, "given_back_as_sides_relax_J_per_m2": {"film": 0.17, "ceramic": 0.03}, "contact_angle_degrees": 0, "metal_surface_energy_J_per_m2": 1.09, "ceramic_surface_energy_mean_of_both_faces_J_per_m2": 2.66, "first_layer_above_highest_ceramic_atom_angstrom": 2.28, "first_layer_to_nearest_ceramic_atom": {"Ag–Nb": {"least_angstrom": 4.37, "mean_angstrom": 4.62, "film_atoms": 6, "film_atoms_near_the_least": 4, "near_means_within_angstrom": 0.35}, "Ag–C": {"least_angstrom": 5.65, "mean_angstrom": 5.86, "film_atoms": 6, "film_atoms_near_the_least": 5, "near_means_within_angstrom": 0.35}, "Ag–Al": {"least_angstrom": 2.59, "mean_angstrom": 2.64, "film_atoms": 6, "film_atoms_near_the_least": 6, "near_means_within_angstrom": 0.35}, "Mg–Nb": {"least_angstrom": 4.7, "mean_angstrom": 4.76, "film_atoms": 6, "film_atoms_near_the_least": 6, "near_means_within_angstrom": 0.35}, "Mg–C": {"least_angstrom": 6.01, "mean_angstrom": 6.06, "film_atoms": 6, "film_atoms_near_the_least": 6, "near_means_within_angstrom": 0.35}, "Mg–Al": {"least_angstrom": 2.8, "mean_angstrom": 2.86, "film_atoms": 6, "film_atoms_near_the_least": 6, "near_means_within_angstrom": 0.35}}, "in_the_top_angstrom_of_a_cell_of_the_bare_face": "1 Al", "area_angstrom2": 91.5, "film_principal_strains": [0.0314, -0.0328], "angle_as_laid_between_film_shortest_in_plane_bond_and_face_shortest_repeat_degrees": 13.9, "k_mesh": [3, 3, 1], "crystals": ["Nb₂AlC is indexed in P63/mmc, with a = 3.099 Å, c = 13.924 Å, as DFT relaxed it. It started from the Materials Project's entry mp-996162, which PET-MAD relaxed first.", "AgMg is indexed in Pm-3m, with a = 3.288 Å, as DFT relaxed it. It started from the Crystallography Open Database's entry 1509456, which PET-MAD relaxed first."], "structure_relaxed_by_PET_MAD": {"cell_angstrom": [[-7.747, -2.684, 0.0], [3.099, -10.735, 0.0], [0.0, 0.0, 32.093]], "elements": ["Nb", "Nb", "Nb", "Nb", "Nb", "Nb", "Nb", "Nb", "Nb", "Nb", "Nb", "C", "C", "C", "C", "C", "C", "C", "C", "C", "C", "C", "Nb", "Nb", "Nb", "Nb", "Nb", "Nb", "Nb", "Nb", "Nb", "Nb", "Nb", "Al", "Al", "Al", "Al", "Al", "Al", "Al", "Al", "Al", "Al", "Al", "Nb", "Nb", "Nb", "Nb", "Nb", "Nb", "Nb", "Nb", "Nb", "Nb", "Nb", "C", "C", "C", "C", "C", "C", "C", "C", "C", "C", "C", "Nb", "Nb", "Nb", "Nb", "Nb", "Nb", "Nb", "Nb", "Nb", "Nb", "Nb", "Al", "Al", "Al", "Al", "Al", "Al", "Al", "Al", "Al", "Al", "Al", "Mg", "Mg", "Mg", "Mg", "Mg", "Mg", "Ag", "Ag", "Ag", "Ag", "Ag", "Ag", "Mg", "Mg", "Mg", "Mg", "Mg", "Mg", "Ag", "Ag", "Ag", "Ag", "Ag", "Ag", "Mg", "Mg", "Mg", "Mg", "Mg", "Mg", "Ag", "Ag", "Ag", "Ag", "Ag", "Ag", "Mg", "Mg", "Mg", "Mg", "Mg", "Mg", "Ag", "Ag", "Ag", "Ag", "Ag", "Ag"], "positions_angstrom": [[-3.098, -8.944, 5.5], [-4.647, -6.26, 5.5], [-6.196, -3.577, 5.5], [0.001, -8.944, 5.5], [-1.548, -6.26, 5.5], [-3.098, -3.577, 5.5], [-1.548, -11.628, 5.5], [1.551, -6.26, 5.5], [0.001, -3.577, 5.5], [-1.548, -0.893, 5.5], [-4.647, -11.628, 5.5], [-3.098, -10.733, 6.677], [-4.647, -8.05, 6.677], [-6.197, -5.366, 6.677], [0.001, -10.733, 6.677], [-1.548, -8.05, 6.677], [-3.098, -5.366, 6.677], [-4.647, -2.682, 6.677], [1.55, -8.05, 6.677], [0.001, -5.366, 6.677], [-1.548, -2.682, 6.677], [-4.647, -13.417, 6.677], [-1.549, -9.839, 7.939], [-3.098, -7.155, 7.939], [-4.648, -4.471, 7.939], [1.55, -9.839, 7.939], [0.0, -7.155, 7.939], [-1.549, -4.471, 7.939], [-3.098, -1.787, 7.939], [-4.648, -9.839, 7.939], [-6.198, -7.155, 7.939], [0.0, -1.787, 7.939], [-3.098, -12.522, 7.939], [-3.099, -8.946, 10.19], [-4.648, -6.262, 10.19], [-6.198, -3.578, 10.19], [0.0, -8.946, 10.19], [-1.55, -6.262, 10.19], [-3.099, -3.578, 10.19], [-1.55, -11.63, 10.19], [1.55, -6.262, 10.19], [0.0, -3.578, 10.19], [-1.55, -0.895, 10.19], [-4.648, -11.63, 10.19], [-1.543, -9.84, 12.443], [-3.094, -7.157, 12.441], [-4.658, -4.473, 12.442], [1.546, -9.843, 12.44], [0.001, -7.151, 12.437], [-1.561, -4.47, 12.444], [-3.105, -1.789, 12.446], [-4.64, -9.838, 12.437], [-6.199, -7.159, 12.437], [-0.014, -1.79, 12.443], [-3.103, -12.526, 12.441], [-3.084, -10.73, 13.686], [-4.632, -8.06, 13.687], [-6.205, -5.368, 13.688], [0.002, -10.733, 13.698], [-1.544, -8.043, 13.689], [-3.108, -5.369, 13.691], [-4.663, -2.687, 13.692], [1.556, -8.043, 13.676], [-0.003, -5.372, 13.685], [-1.572, -2.679, 13.704], [-7.766, -2.689, 13.691], [-3.068, -8.952, 14.941], [-4.654, -6.278, 14.916], [-6.224, -3.58, 14.928], [0.018, -8.926, 14.92], [-1.553, -6.255, 14.935], [-3.129, -3.587, 14.943], [-1.543, -11.64, 14.933], [1.564, -6.262, 14.921], [-0.013, -3.582, 14.909], [-1.565, -0.893, 14.956], [-4.637, -11.619, 14.908], [-1.359, -9.888, 17.149], [-3.064, -7.191, 17.162], [-4.827, -4.573, 17.121], [1.607, -9.684, 17.136], [0.021, -7.032, 17.139], [-1.609, -4.403, 17.126], [-3.136, -1.891, 17.237], [-4.569, -9.858, 17.12], [-6.245, -7.191, 17.118], [-0.005, -1.87, 17.143], [-3.132, -12.53, 17.161], [-6.937, -13.518, 19.616], [-5.442, -18.88, 19.622], [-3.812, -14.054, 19.629], [-7.268, -22.877, 19.603], [-2.504, -19.484, 19.602], [-8.399, -17.437, 19.63], [-5.953, -16.109, 19.34], [-4.681, -21.634, 19.465], [-2.972, -16.638, 19.417], [-9.44, -14.751, 19.382], [-1.634, -22.194, 19.326], [-7.955, -20.225, 19.725], [-7.785, -15.502, 21.912], [-6.265, -20.918, 21.921], [-4.69, -16.438, 21.868], [-3.152, -11.913, 21.883], [-3.16, -21.822, 21.875], [-1.666, -17.298, 21.987], [-5.434, -13.745, 21.96], [-3.954, -19.141, 22.004], [-2.375, -14.631, 21.932], [-5.497, -23.576, 21.785], [-0.914, -19.978, 21.95], [-7.012, -18.219, 21.9], [-7.037, -13.289, 24.268], [-5.487, -18.656, 24.268], [-3.938, -14.184, 24.268], [-7.037, -23.129, 24.268], [-2.388, -19.551, 24.268], [-8.586, -17.762, 24.268], [-6.262, -15.973, 24.268], [-4.712, -21.34, 24.268], [-3.163, -16.867, 24.268], [-9.361, -15.078, 24.268], [-1.613, -22.235, 24.268], [-7.811, -20.446, 24.268], [-7.811, -15.525, 26.593], [-6.262, -20.893, 26.593], [-4.712, -16.42, 26.593], [-3.163, -11.947, 26.593], [-3.163, -21.788, 26.593], [-1.613, -17.315, 26.593], [-5.487, -13.736, 26.593], [-3.938, -19.104, 26.593], [-2.388, -14.631, 26.593], [-5.487, -23.577, 26.593], [-0.839, -19.998, 26.593], [-7.037, -18.209, 26.593]]}, "structure_relaxed_by_DFT": {"cell_angstrom": [[-7.747, -2.684, 0.0], [3.099, -10.735, 0.0], [0.0, 0.0, 32.093]], "elements": ["Nb", "Nb", "Nb", "Nb", "Nb", "Nb", "Nb", "Nb", "Nb", "Nb", "Nb", "C", "C", "C", "C", "C", "C", "C", "C", "C", "C", "C", "Nb", "Nb", "Nb", "Nb", "Nb", "Nb", "Nb", "Nb", "Nb", "Nb", "Nb", "Al", "Al", "Al", "Al", "Al", "Al", "Al", "Al", "Al", "Al", "Al", "Nb", "Nb", "Nb", "Nb", "Nb", "Nb", "Nb", "Nb", "Nb", "Nb", "Nb", "C", "C", "C", "C", "C", "C", "C", "C", "C", "C", "C", "Nb", "Nb", "Nb", "Nb", "Nb", "Nb", "Nb", "Nb", "Nb", "Nb", "Nb", "Al", "Al", "Al", "Al", "Al", "Al", "Al", "Al", "Al", "Al", "Al", "Mg", "Mg", "Mg", "Mg", "Mg", "Mg", "Ag", "Ag", "Ag", "Ag", "Ag", "Ag", "Mg", "Mg", "Mg", "Mg", "Mg", "Mg", "Ag", "Ag", "Ag", "Ag", "Ag", "Ag", "Mg", "Mg", "Mg", "Mg", "Mg", "Mg", "Ag", "Ag", "Ag", "Ag", "Ag", "Ag", "Mg", "Mg", "Mg", "Mg", "Mg", "Mg", "Ag", "Ag", "Ag", "Ag", "Ag", "Ag"], "positions_angstrom": [[-3.098, -8.944, 5.5], [-4.647, -6.26, 5.5], [-6.196, -3.577, 5.5], [0.001, -8.944, 5.5], [-1.548, -6.26, 5.5], [-3.098, -3.577, 5.5], [-1.548, -11.628, 5.5], [1.551, -6.26, 5.5], [0.001, -3.577, 5.5], [-1.548, -0.893, 5.5], [-4.647, -11.628, 5.5], [-3.098, -10.733, 6.677], [-4.647, -8.05, 6.677], [-6.197, -5.366, 6.677], [0.001, -10.733, 6.677], [-1.548, -8.05, 6.677], [-3.098, -5.366, 6.677], [-4.647, -2.682, 6.677], [1.55, -8.05, 6.677], [0.001, -5.366, 6.677], [-1.548, -2.682, 6.677], [-4.647, -13.417, 6.677], [-1.549, -9.839, 7.939], [-3.098, -7.155, 7.939], [-4.648, -4.471, 7.939], [1.55, -9.839, 7.939], [0.0, -7.155, 7.939], [-1.549, -4.471, 7.939], [-3.098, -1.787, 7.939], [-4.648, -9.839, 7.939], [-6.198, -7.155, 7.939], [0.0, -1.787, 7.939], [-3.098, -12.522, 7.939], [-3.099, -8.946, 10.19], [-4.648, -6.262, 10.19], [-6.198, -3.578, 10.19], [0.0, -8.946, 10.19], [-1.55, -6.262, 10.19], [-3.099, -3.578, 10.19], [-1.55, -11.63, 10.19], [1.55, -6.262, 10.19], [0.0, -3.578, 10.19], [-1.55, -0.895, 10.19], [-4.648, -11.63, 10.19], [-1.542, -9.844, 12.43], [-3.09, -7.159, 12.423], [-4.655, -4.469, 12.423], [1.547, -9.846, 12.428], [0.008, -7.155, 12.42], [-1.556, -4.469, 12.423], [-3.105, -1.789, 12.435], [-4.634, -9.844, 12.422], [-6.194, -7.16, 12.416], [-0.013, -1.788, 12.427], [-3.101, -12.527, 12.43], [-3.084, -10.734, 13.677], [-4.628, -8.064, 13.666], [-6.206, -5.369, 13.665], [0.001, -10.733, 13.691], [-1.538, -8.044, 13.672], [-3.103, -5.367, 13.669], [-4.663, -2.688, 13.682], [1.563, -8.048, 13.66], [0.008, -5.371, 13.664], [-1.567, -2.683, 13.693], [-7.76, -2.689, 13.68], [-3.064, -8.949, 14.935], [-4.654, -6.277, 14.894], [-6.223, -3.585, 14.925], [0.018, -8.924, 14.914], [-1.547, -6.248, 14.913], [-3.129, -3.59, 14.931], [-1.545, -11.639, 14.935], [1.573, -6.264, 14.911], [-0.004, -3.586, 14.901], [-1.562, -0.891, 14.952], [-4.637, -11.622, 14.907], [-1.309, -9.884, 17.176], [-3.097, -7.131, 17.139], [-4.836, -4.646, 17.13], [1.612, -9.69, 17.14], [0.004, -7.004, 17.126], [-1.614, -4.411, 17.128], [-3.119, -1.907, 17.224], [-4.542, -9.831, 17.128], [-6.214, -7.193, 17.113], [-0.019, -1.894, 17.149], [-3.14, -12.541, 17.151], [-6.884, -13.562, 19.637], [-5.483, -18.946, 19.624], [-3.764, -14.065, 19.641], [-7.317, -22.854, 19.594], [-2.56, -19.533, 19.601], [-8.408, -17.411, 19.627], [-5.949, -16.155, 19.334], [-4.688, -21.734, 19.354], [-3.016, -16.678, 19.426], [-9.417, -14.698, 19.305], [-1.624, -22.219, 19.269], [-8.003, -20.205, 19.689], [-7.782, -15.482, 21.891], [-6.271, -20.911, 21.889], [-4.699, -16.401, 21.866], [-3.134, -11.904, 21.841], [-3.173, -21.791, 21.827], [-1.665, -17.301, 21.979], [-5.411, -13.701, 21.98], [-3.953, -19.086, 22.006], [-2.35, -14.633, 21.959], [-5.503, -23.553, 21.769], [-0.921, -19.981, 21.971], [-7.013, -18.211, 21.895], [-7.035, -13.285, 24.247], [-5.486, -18.652, 24.247], [-3.936, -14.18, 24.247], [-7.035, -23.126, 24.247], [-2.387, -19.547, 24.247], [-8.585, -17.758, 24.247], [-6.26, -15.969, 24.247], [-4.711, -21.336, 24.247], [-3.162, -16.863, 24.247], [-9.359, -15.074, 24.247], [-1.612, -22.231, 24.247], [-7.81, -20.442, 24.247], [-7.81, -15.522, 26.572], [-6.26, -20.889, 26.572], [-4.711, -16.416, 26.572], [-3.162, -11.943, 26.572], [-3.162, -21.784, 26.572], [-1.612, -17.311, 26.572], [-5.486, -13.732, 26.572], [-3.936, -19.1, 26.572], [-2.387, -14.627, 26.572], [-5.486, -23.573, 26.572], [-0.837, -19.994, 26.572], [-7.035, -18.205, 26.572]]}, "work_of_adhesion_is_capped": "The calculated work to part is larger than the metal's own work of cohesion, so the work of adhesion is the latter. The work to part is the interface's, and a margin of under about 0.1 J/m² doesn't settle which would break first.", "run_times": ["search of a film's placings with PET-MAD (136 atoms): 41 s on 16 vCPUs (Intel Xeon).", "r²SCAN+rVV10 relaxation of a slab, 5 runs (48 to 136 atoms): 53 to 288 s each on 16 vCPUs (AMD EPYC, Intel Xeon)."]}